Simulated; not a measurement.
{"material": "TiN(001) on ZrSiO₄(101) (zircon structure)", "family": "metal films on oxides and halides", "design": {"metal": "TiN(001)", "substrate": "ZrSiO4(101)"}, "interface": "TiN(001) on ZrSiO₄(101) (zircon structure)", "metal_structure": "rock salt", "model": "A clean film on a clean face, at 0 K. It is strained to a common cell with at least six of its atoms to a layer, and never to a smaller one or a multiple of that, even where the two lattices match, so it usually meets the face at many different sites. The work of adhesion is the work to part them, or twice the metal's surface energy if that is less. The contact angle follows from it by the Young–Dupré equation.", "method": "r²SCAN+rVV10 with PAW at 450 eV, in the DFT code. The learned potential PET-MAD searched for the face's reconstruction and the film's placing, and DFT relaxed the lowest that it found, with the ceramic's lower half held and the film's outer layers rigid. There is no dipole correction. Each material's crystal and surface energy, and an insulator's band edges, were calculated once beforehand, and aren't among this design's timed runs.", "check_against_measurements": {"summary": "The work of adhesion was compared with published wetting, mostly read at second hand (Harding 1970, Ogino 1973, Li 1992, Gladkikh 2015, and others). Nearly all is of liquid drops, whose works were divided by 0.78, the median ratio of the liquids' measured tensions to the calculated surface energies. On 46 pairs, changes were 0.73 J/m² off, against 0.84 for predicting none, but changes of substrate alone were no better than predicting none, and Fe, Co and Ni on silica came out about 1 J/m² too low. So the least change is supported only for a change of metal. A single contact angle, fitted to all pairs, does better, at 0.60. Pairs that reacted in the laboratory were left out, though some are allowed here, such as Ti on MgO. The angle was not scored, and the height and the barrier are unchecked. Three pairs that were found later, on Y₂O₃ and BaTiO₃, were missed by 0.4 to 0.6 J/m², and leave those figures nearly as they are. Only 16 of the listed crystals were compared, so the rest are unchecked, as are films of Sb, Bi and compounds.", "properties": {"work of adhesion": {"bar": "missed, with an error in a change of 0.73 J/m² where at most 0.45 was allowed, and 73% of signs right where 80% were needed", "least_change_taken_as_resolved": "0.8 J/m²"}}, "failed": {"a work of adhesion's change between two substrates": "an error in a change of 0.68 J/m², against a bar of 0.45 and 0.60 for predicting no change"}}, "known_limit": "The work to part is the strained film's, while the metal's surface energy is the unstrained one. The contact angle, the cap on the work of adhesion and any interface energy therefore mix the two, and may be biased where the strain changes the film's area by over 5%, as it does in this cell. The size of that bias wasn't calculated.", "warnings": ["The film is perfectly ordered, and none of its elements is let gather at a face. Its contact angle is only formal."], "work_of_adhesion_J_per_m2": 1.24, "work_to_part_J_per_m2": 1.24, "work_to_part_before_sides_relax_J_per_m2": 2.08, "work_to_part_by_PET_MAD_J_per_m2": 0.9, "given_back_as_sides_relax_J_per_m2": {"film": 0.48, "ceramic": 0.36}, "contact_angle_degrees": 108, "metal_surface_energy_J_per_m2": 1.78, "ceramic_surface_energy_mean_of_both_faces_J_per_m2": 1.92, "first_layer_above_highest_ceramic_atom_angstrom": 2.08, "first_layer_to_nearest_ceramic_atom": {"N–Zr": {"least_angstrom": 2.23, "mean_angstrom": 3.07, "film_atoms": 12, "film_atoms_near_the_least": 4, "near_means_within_angstrom": 0.35}, "N–O": {"least_angstrom": 2.65, "mean_angstrom": 2.77, "film_atoms": 12, "film_atoms_near_the_least": 12, "near_means_within_angstrom": 0.35}, "N–Si": {"least_angstrom": 3.09, "mean_angstrom": 3.77, "film_atoms": 12, "film_atoms_near_the_least": 2, "near_means_within_angstrom": 0.35}, "Ti–Zr": {"least_angstrom": 2.9, "mean_angstrom": 3.12, "film_atoms": 12, "film_atoms_near_the_least": 8, "near_means_within_angstrom": 0.35}, "Ti–O": {"least_angstrom": 2.17, "mean_angstrom": 2.57, "film_atoms": 12, "film_atoms_near_the_least": 6, "near_means_within_angstrom": 0.35}, "Ti–Si": {"least_angstrom": 3.15, "mean_angstrom": 3.65, "film_atoms": 12, "film_atoms_near_the_least": 6, "near_means_within_angstrom": 0.35}}, "in_the_top_angstrom_of_a_cell_of_the_bare_face": "4 O, 1 Zr and 1 Si", "area_angstrom2": 117.8, "film_principal_strains": [0.0548, 0.0425], "angle_as_laid_between_film_shortest_in_plane_bond_and_face_shortest_repeat_degrees": 36.5, "k_mesh": [3, 2, 1], "electron_barrier_with_HSE06_edges_eV": 2.31, "ceramic_HSE06_gap_on_its_mesh_eV": 6.51, "barrier_range_over_the_middle_atoms_eV": 0.96, "barrier_definition": "The bulk's HSE06 conduction edge, lined up on the electrostatic potential at the slab's middle atoms, less the slab's r²SCAN+rVV10 Fermi level. The range is the span of those atoms' line-ups. That span is between single sites of a thin, relaxed slab, and isn't the mean's error. In 173 test designs the innermost atoms alone moved the mean by at most about 0.25 eV.", "bulk_HSE06_and_r2SCAN_edges_seconds_on_16_CPUs": 24, "structure_relaxed_by_PET_MAD": {"cell_angstrom": [[-7.16, 5.308, 0.0], [-7.87, -10.616, 0.0], [0.0, 0.0, 26.995]], "elements": ["Zr", "Zr", "Zr", "Zr", "O", "O", "O", "O", "O", "O", "O", "O", "O", "O", "O", "O", "O", "O", "O", "O", "Si", "Si", "Si", "Si", "Si", "Si", "Si", "Si", "O", "O", "O", "O", "O", "O", "O", "O", "O", "O", "O", "O", "O", "O", "O", "O", "Zr", "Zr", "Zr", "Zr", "Zr", "Zr", "Zr", "Zr", "O", "O", "O", "O", "O", "O", "O", "O", "O", "O", "O", "O", "O", "O", "O", "O", "Si", "Si", "Si", "Si", "Si", "Si", "Si", "Si", "O", "O", "O", "O", "O", "O", "O", "O", "O", "O", "O", "O", "O", "O", "O", "O", "Zr", "Zr", "Zr", "Zr", "Ti", "Ti", "Ti", "Ti", "Ti", "Ti", "Ti", "Ti", "Ti", "Ti", "Ti", "Ti", "N", "N", "N", "N", "N", "N", "N", "N", "N", "N", "N", "N", "Ti", "Ti", "Ti", "Ti", "Ti", "Ti", "Ti", "Ti", "Ti", "Ti", "Ti", "Ti", "N", "N", "N", "N", "N", "N", "N", "N", "N", "N", "N", "N", "Ti", "Ti", "Ti", "Ti", "Ti", "Ti", "Ti", "Ti", "Ti", "Ti", "Ti", "Ti", "N", "N", "N", "N", "N", "N", "N", "N", "N", "N", "N", "N", "Ti", "Ti", "Ti", "Ti", "Ti", "Ti", "Ti", "Ti", "Ti", "Ti", "Ti", "Ti", "N", "N", "N", "N", "N", "N", "N", "N", "N", "N", "N", "N"], "positions_angstrom": [[-8.674, -3.85, 5.588], [-3.127, -3.85, 5.588], [-4.74, 1.458, 5.588], [-7.062, -9.158, 5.588], [-7.682, -2.098, 5.5], [-2.134, -2.098, 5.5], [-11.617, -7.406, 5.5], [-6.069, -7.406, 5.5], [-6.127, -0.001, 5.5], [-0.579, -0.001, 5.5], [-10.062, -5.309, 5.5], [-4.514, -5.309, 5.5], [-4.75, -2.647, 5.89], [-6.362, 2.661, 5.89], [-8.684, -7.955, 5.89], [-10.297, -2.647, 5.89], [-7.108, -5.011, 6.271], [-8.721, 0.297, 6.271], [-3.173, 0.297, 6.271], [-12.656, -5.011, 6.271], [-7.381, -0.696, 6.243], [-1.833, -0.696, 6.243], [-11.316, -6.004, 6.243], [-5.768, -6.004, 6.243], [-10.237, -2.692, 7.475], [-4.689, -2.692, 7.475], [-6.302, 2.616, 7.475], [-8.624, -8.001, 7.475], [-8.907, -3.679, 7.636], [-3.359, -3.679, 7.636], [-4.972, 1.629, 7.636], [-7.294, -8.987, 7.636], [-7.256, -0.789, 7.909], [-1.708, -0.789, 7.909], [-11.191, -6.097, 7.909], [-5.643, -6.097, 7.909], [-5.966, -3.271, 8.271], [-7.579, 2.037, 8.271], [-9.901, -8.579, 8.271], [-11.514, -3.271, 8.271], [-10.054, -1.303, 8.271], [-4.506, -1.303, 8.271], [-6.119, 4.005, 8.271], [-8.441, -6.611, 8.271], [-7.386, -4.806, 8.592], [-8.999, 0.502, 8.592], [-3.452, 0.502, 8.592], [-12.934, -4.806, 8.592], [-6.288, -1.473, 9.638], [-7.934, 3.791, 9.637], [-10.179, -6.852, 9.636], [-11.788, -1.538, 9.636], [-9.051, -5.07, 10.061], [-10.779, 0.242, 10.077], [-5.245, 0.351, 10.003], [-14.668, -5.031, 9.993], [-7.672, -3.083, 9.995], [-9.374, 2.259, 10.002], [-3.719, 2.277, 10.079], [-13.162, -3.139, 10.067], [-8.11, -0.275, 10.332], [-2.452, -0.126, 10.331], [-11.544, -5.699, 10.79], [-6.138, -5.875, 10.781], [-4.865, -2.696, 10.622], [-6.347, 2.788, 10.621], [-8.694, -7.959, 10.788], [-10.296, -2.638, 10.787], [-8.954, -3.632, 10.82], [-3.508, -3.616, 10.812], [-5.075, 1.754, 10.813], [-7.353, -8.955, 10.821], [-7.857, -0.199, 11.956], [-2.452, -0.39, 11.954], [-11.654, -5.766, 12.439], [-6.102, -5.757, 12.432], [-6.541, -1.171, 11.885], [-8.299, 3.942, 11.882], [-10.549, -6.882, 13.021], [-11.876, -1.19, 13.008], [-8.728, -3.708, 12.404], [-3.479, -3.608, 12.411], [-5.076, 1.726, 12.413], [-7.217, -9.152, 12.404], [-8.832, -0.925, 13.048], [-3.839, -0.913, 12.514], [-13.157, -6.183, 12.858], [-7.356, -6.54, 13.194], [-6.127, -4.198, 12.857], [-7.759, 1.28, 12.516], [-2.04, 0.752, 13.047], [-11.265, -4.339, 13.198], [-5.163, -2.409, 12.709], [-6.715, 2.986, 12.709], [-8.836, -8.07, 12.993], [-10.236, -2.475, 12.99], [-13.44, -7.856, 15.455], [-17.29, -5.023, 15.143], [-16.66, -8.249, 15.337], [-16.317, -11.206, 15.146], [-20.219, -5.559, 15.338], [-19.656, -8.756, 15.455], [-19.455, -11.732, 15.314], [-18.872, -14.904, 15.288], [-22.72, -9.225, 15.241], [-22.354, -12.118, 15.287], [-13.877, -4.785, 15.237], [-17.693, -1.87, 15.314], [-18.935, -3.793, 15.264], [-15.231, -6.606, 15.075], [-14.839, -9.575, 15.234], [-21.373, -7.399, 15.078], [-18.418, -6.915, 15.232], [-17.978, -9.985, 15.265], [-17.631, -13.084, 15.127], [-24.174, -10.81, 15.28], [-21.057, -10.433, 15.337], [-20.653, -13.547, 15.279], [-12.239, -6.024, 15.337], [-15.869, -3.221, 15.126], [-12.219, -5.964, 17.363], [-15.837, -3.369, 17.237], [-15.383, -6.418, 17.246], [-14.912, -9.636, 17.301], [-18.834, -3.856, 17.339], [-18.379, -6.83, 17.3], [-17.891, -10.07, 17.338], [-17.485, -13.072, 17.239], [-21.597, -7.313, 17.248], [-21.11, -10.48, 17.363], [-20.629, -13.558, 17.315], [-24.158, -10.839, 17.316], [-13.538, -7.802, 17.348], [-17.102, -5.114, 17.227], [-16.639, -8.231, 17.292], [-16.181, -11.355, 17.23], [-20.225, -5.584, 17.293], [-19.733, -8.676, 17.348], [-19.293, -11.779, 17.316], [-18.802, -14.839, 17.314], [-22.846, -9.095, 17.25], [-22.4, -12.21, 17.314], [-14.042, -4.702, 17.248], [-17.602, -2.014, 17.316], [-13.547, -7.787, 19.382], [-17.128, -5.133, 19.382], [-16.649, -8.229, 19.382], [-16.171, -11.325, 19.382], [-20.229, -5.575, 19.382], [-19.751, -8.671, 19.382], [-19.272, -11.768, 19.382], [-18.794, -14.864, 19.382], [-22.853, -9.114, 19.382], [-22.374, -12.21, 19.382], [-14.026, -4.69, 19.382], [-17.606, -2.036, 19.382], [-18.918, -3.806, 19.383], [-15.338, -6.46, 19.383], [-14.859, -9.556, 19.383], [-21.541, -7.344, 19.383], [-18.439, -6.902, 19.383], [-17.961, -9.998, 19.383], [-17.482, -13.095, 19.383], [-24.164, -10.883, 19.383], [-21.062, -10.441, 19.383], [-20.584, -13.537, 19.383], [-12.236, -6.017, 19.383], [-15.816, -3.363, 19.383], [-12.236, -6.017, 21.495], [-15.816, -3.363, 21.495], [-15.338, -6.46, 21.495], [-14.859, -9.556, 21.495], [-18.918, -3.806, 21.495], [-18.439, -6.902, 21.495], [-17.961, -9.998, 21.495], [-17.482, -13.095, 21.495], [-21.541, -7.344, 21.495], [-21.062, -10.441, 21.495], [-20.584, -13.537, 21.495], [-24.164, -10.883, 21.495], [-13.547, -7.787, 21.495], [-17.128, -5.133, 21.495], [-16.649, -8.229, 21.495], [-16.171, -11.325, 21.495], [-20.229, -5.575, 21.495], [-19.751, -8.671, 21.495], [-19.272, -11.768, 21.495], [-18.794, -14.864, 21.495], [-22.853, -9.114, 21.495], [-22.374, -12.21, 21.495], [-14.026, -4.69, 21.495], [-17.606, -2.036, 21.495]]}, "structure_relaxed_by_DFT": {"cell_angstrom": [[-7.16, 5.308, 0.0], [-7.87, -10.616, 0.0], [0.0, 0.0, 26.995]], "elements": ["Zr", "Zr", "Zr", "Zr", "O", "O", "O", "O", "O", "O", "O", "O", "O", "O", "O", "O", "O", "O", "O", "O", "Si", "Si", "Si", "Si", "Si", "Si", "Si", "Si", "O", "O", "O", "O", "O", "O", "O", "O", "O", "O", "O", "O", "O", "O", "O", "O", "Zr", "Zr", "Zr", "Zr", "Zr", "Zr", "Zr", "Zr", "O", "O", "O", "O", "O", "O", "O", "O", "O", "O", "O", "O", "O", "O", "O", "O", "Si", "Si", "Si", "Si", "Si", "Si", "Si", "Si", "O", "O", "O", "O", "O", "O", "O", "O", "O", "O", "O", "O", "O", "O", "O", "O", "Zr", "Zr", "Zr", "Zr", "Ti", "Ti", "Ti", "Ti", "Ti", "Ti", "Ti", "Ti", "Ti", "Ti", "Ti", "Ti", "N", "N", "N", "N", "N", "N", "N", "N", "N", "N", "N", "N", "Ti", "Ti", "Ti", "Ti", "Ti", "Ti", "Ti", "Ti", "Ti", "Ti", "Ti", "Ti", "N", "N", "N", "N", "N", "N", "N", "N", "N", "N", "N", "N", "Ti", "Ti", "Ti", "Ti", "Ti", "Ti", "Ti", "Ti", "Ti", "Ti", "Ti", "Ti", "N", "N", "N", "N", "N", "N", "N", "N", "N", "N", "N", "N", "Ti", "Ti", "Ti", "Ti", "Ti", "Ti", "Ti", "Ti", "Ti", "Ti", "Ti", "Ti", "N", "N", "N", "N", "N", "N", "N", "N", "N", "N", "N", "N"], "positions_angstrom": [[-8.674, -3.85, 5.588], [-3.127, -3.85, 5.588], [-4.74, 1.458, 5.588], [-7.062, -9.158, 5.588], [-7.682, -2.098, 5.5], [-2.134, -2.098, 5.5], [-11.617, -7.406, 5.5], [-6.069, -7.406, 5.5], [-6.127, -0.001, 5.5], [-0.579, -0.001, 5.5], [-10.062, -5.309, 5.5], [-4.514, -5.309, 5.5], [-4.75, -2.647, 5.89], [-6.362, 2.661, 5.89], [-8.684, -7.955, 5.89], [-10.297, -2.647, 5.89], [-7.108, -5.011, 6.271], [-8.721, 0.297, 6.271], [-3.173, 0.297, 6.271], [-12.656, -5.011, 6.271], [-7.381, -0.696, 6.243], [-1.833, -0.696, 6.243], [-11.316, -6.004, 6.243], [-5.768, -6.004, 6.243], [-10.237, -2.692, 7.475], [-4.689, -2.692, 7.475], [-6.302, 2.616, 7.475], [-8.624, -8.001, 7.475], [-8.907, -3.679, 7.636], [-3.359, -3.679, 7.636], [-4.972, 1.629, 7.636], [-7.294, -8.987, 7.636], [-7.256, -0.789, 7.909], [-1.708, -0.789, 7.909], [-11.191, -6.097, 7.909], [-5.643, -6.097, 7.909], [-5.966, -3.271, 8.271], [-7.579, 2.037, 8.271], [-9.901, -8.579, 8.271], [-11.514, -3.271, 8.271], [-10.054, -1.303, 8.271], [-4.506, -1.303, 8.271], [-6.119, 4.005, 8.271], [-8.441, -6.611, 8.271], [-7.386, -4.806, 8.592], [-8.999, 0.502, 8.592], [-3.452, 0.502, 8.592], [-12.934, -4.806, 8.592], [-6.277, -1.454, 9.643], [-7.947, 3.776, 9.642], [-10.194, -6.837, 9.687], [-11.805, -1.527, 9.686], [-9.092, -5.044, 10.035], [-10.791, 0.273, 10.048], [-5.241, 0.367, 10.02], [-14.703, -5.051, 9.962], [-7.665, -3.039, 9.962], [-9.388, 2.256, 10.018], [-3.752, 2.286, 10.048], [-13.201, -3.101, 10.034], [-8.071, -0.159, 10.317], [-2.545, -0.189, 10.315], [-11.816, -5.514, 10.429], [-6.378, -5.666, 10.433], [-4.856, -2.653, 10.601], [-6.387, 2.768, 10.601], [-8.667, -7.988, 10.677], [-10.26, -2.653, 10.678], [-8.929, -3.614, 10.776], [-3.534, -3.608, 10.826], [-5.089, 1.781, 10.827], [-7.36, -8.98, 10.775], [-7.869, -0.111, 11.948], [-2.53, -0.393, 11.945], [-11.692, -5.671, 12.081], [-6.192, -5.737, 12.085], [-6.542, -1.08, 11.874], [-8.38, 3.925, 11.872], [-10.478, -6.783, 12.135], [-11.935, -1.266, 12.143], [-8.721, -3.657, 12.358], [-3.576, -3.632, 12.442], [-5.076, 1.833, 12.443], [-7.258, -9.164, 12.357], [-8.904, -0.943, 12.864], [-3.899, -0.866, 12.645], [-13.12, -6.054, 12.743], [-7.289, -6.581, 12.959], [-6.236, -4.257, 12.746], [-7.813, 1.337, 12.648], [-2.037, 0.837, 12.863], [-11.202, -4.376, 12.958], [-5.269, -2.417, 12.722], [-6.73, 3.102, 12.724], [-8.852, -7.969, 12.832], [-10.328, -2.478, 12.833], [-13.115, -8.093, 15.198], [-16.97, -5.025, 14.963], [-16.466, -8.476, 15.056], [-16.212, -11.514, 14.969], [-19.947, -5.665, 15.058], [-19.328, -8.986, 15.196], [-19.126, -11.82, 15.271], [-18.474, -15.148, 15.046], [-22.299, -9.418, 14.873], [-21.997, -12.418, 15.047], [-13.558, -5.125, 14.868], [-17.497, -2.139, 15.271], [-18.635, -3.961, 15.09], [-14.946, -6.807, 14.824], [-14.416, -9.823, 15.069], [-21.102, -7.6, 14.832], [-18.051, -7.233, 15.066], [-17.725, -10.213, 15.091], [-17.443, -13.23, 14.93], [-24.037, -11.01, 15.032], [-20.752, -10.643, 15.108], [-20.414, -13.607, 15.031], [-11.94, -6.243, 15.106], [-15.668, -3.342, 14.928], [-12.027, -6.091, 17.15], [-15.484, -3.571, 17.02], [-15.089, -6.627, 16.971], [-14.61, -9.817, 17.094], [-18.617, -4.107, 17.148], [-18.109, -7.052, 17.091], [-17.575, -10.186, 17.146], [-17.177, -13.339, 17.023], [-21.304, -7.52, 16.975], [-20.921, -10.605, 17.15], [-20.373, -13.792, 17.102], [-23.85, -10.999, 17.104], [-13.274, -7.991, 17.108], [-16.826, -5.305, 17.013], [-16.345, -8.423, 17.049], [-15.909, -11.551, 17.019], [-19.948, -5.798, 17.051], [-19.468, -8.86, 17.108], [-19.022, -11.962, 17.142], [-18.531, -15.042, 17.068], [-22.573, -9.274, 16.971], [-22.116, -12.396, 17.068], [-13.782, -4.9, 16.968], [-17.337, -2.206, 17.141], [-13.276, -7.977, 19.153], [-16.856, -5.323, 19.153], [-16.378, -8.42, 19.153], [-15.899, -11.516, 19.153], [-19.958, -5.766, 19.153], [-19.48, -8.862, 19.153], [-19.001, -11.958, 19.153], [-18.523, -15.054, 19.153], [-22.581, -9.304, 19.153], [-22.103, -12.4, 19.153], [-13.755, -4.881, 19.153], [-17.335, -2.227, 19.153], [-18.647, -3.996, 19.153], [-15.066, -6.65, 19.153], [-14.588, -9.746, 19.153], [-21.27, -7.535, 19.153], [-18.168, -7.092, 19.153], [-17.69, -10.189, 19.153], [-17.211, -13.285, 19.153], [-23.893, -11.074, 19.153], [-20.791, -10.631, 19.153], [-20.313, -13.728, 19.153], [-11.965, -6.208, 19.153], [-15.545, -3.554, 19.153], [-11.965, -6.208, 21.266], [-15.545, -3.554, 21.266], [-15.066, -6.65, 21.266], [-14.588, -9.746, 21.266], [-18.647, -3.996, 21.266], [-18.168, -7.092, 21.266], [-17.69, -10.189, 21.266], [-17.211, -13.285, 21.266], [-21.27, -7.535, 21.266], [-20.791, -10.631, 21.266], [-20.313, -13.728, 21.266], [-23.893, -11.074, 21.266], [-13.276, -7.977, 21.266], [-16.856, -5.323, 21.266], [-16.378, -8.42, 21.266], [-15.899, -11.516, 21.266], [-19.958, -5.766, 21.266], [-19.48, -8.862, 21.266], [-19.001, -11.958, 21.266], [-18.523, -15.054, 21.266], [-22.581, -9.304, 21.266], [-22.103, -12.4, 21.266], [-13.755, -4.881, 21.266], [-17.335, -2.227, 21.266]]}, "run_times": ["search of a film's placings with PET-MAD (192 atoms): 359 s on 16 vCPUs (AMD EPYC).", "r²SCAN+rVV10 relaxation of a slab, 5 runs (96 to 192 atoms): 50 to 1,399 s each on 16 vCPUs (AMD EPYC, Intel Xeon).", "r²SCAN+rVV10 levels of a slab (192 atoms): 84 s on 16 vCPUs (AMD EPYC)."]}